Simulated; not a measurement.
{"step": "cyclo[CH2CH2CH2CHCH]* → cyclo[CH2CH2CHCHCH]* + H*", "face": "Mo(321)", "about": "Part of a network of reactions for the thermal atomic layer deposition of Mo on itself. The slab was cut from the crystal at rev-vdW-DF2's lattice (a = 3.149 Å), and is 8.2 Å thick, with its lowest 45% of atoms held. It has narrow (110) terraces, between close-packed steps. In rev-vdW-DF2's tests of this slab with Cl, CO and an adatom, a finer k-mesh than the energies' moved an energy of adsorption by up to 0.02 eV (0.9%), a wider cell (where the site was the same) by 0.010 eV (0.5%), and more held layers by 0.007 eV (0.4%), where the percentages are of those energies' mean size.", "method": "Plane-wave PAW DFT in our DFT code. rev-vdW-DF2 made the structures and vibrations, from starts that learned potentials proposed, and r²SCAN+rVV10, optB88-vdW and RPBE are single points on those structures. optB88-vdW is close kin to rev-vdW-DF2, so their agreement shows little, and RPBE has no dispersion, so it binds large fragments too weakly. A star marks what is adsorbed. Each fragment is alone in its cell on a clean face, where a film that grows is crowded and rough. Energies are electronic, with no zero-point energy unless they say so. The slab is Mo66, with its lowest 30 atoms held, in a cell of 1.11 nm² by 25 Å, with a dipole correction. Its k-mesh is 2×2 shifted for structures and 3×3 for energies, which are extrapolated from a Gaussian smearing of 0.2 eV. Each energy had a search for lower electronic states. rev-vdW-DF2's also tested for a magnet, and the other methods have spin only where it found one. Wavenumbers are with the slab held still, so by the reduced mass the stretch of a bond to one of its atoms is too low, by up to about half where that atom is much the lighter. Reactants and products are each at their lowest found, and apart, from runs that aren't among those timed here. Free molecules and solids were relaxed in rev-vdW-DF2 too, in cells and meshes of their own, and each method has one cutoff for them and the slab. Atoms count as bonded within 1.22 times the sum of their covalent radii plus 0.1 Å, and hollows of different stacking aren't told apart.", "search": "The learned potential PET-MAD began 18 scans and 40 guesses with the bonds half made, and refined the lowest, which it also tried at 24 other places. Another learned potential climbed from 32 copies of the lowest tops. DFT tried 2 of the lowest paths, and a lower one may exist. Moves between sites and conformers are taken to be faster than the step. One calculator jumped between all these structures, which is the likely cause of any warning on its trajectory's energy.", "known_errors": ["Against 15 barriers of small molecules on Ru, Rh, Ir and NiAl, derived from measurements (three are those of functionals that match molecular beams, one of them RPBE), the mean absolute error was 0.41 eV (46% of the mean size) in rev-vdW-DF2, 0.50 (55%) in r²SCAN+rVV10, 0.35 (39%) in optB88-vdW and 0.16 (18%) in RPBE. On average rev-vdW-DF2 put the 7 from the gas 0.56 eV (77%) too low, the 5 splittings on the surface 0.29 eV (31%) too low and the 3 recombinations 0.28 eV (22%) too high. In rev-vdW-DF2, 29 differences between them of over 0.2 eV (0.87 on average) were 58% off, and 86% had the right sign. So rev-vdW-DF2 missed our pass mark (0.2 eV and 25%, with differences under 50% off and 85% right in sign). RPBE met it. Trends between faces are barely tested. No measured case had a halogen, a precursor or a large ligand, or was on Mo or a silicide.", "A random 162 steps were searched again on PET-MAD alone, about three times as hard and from another seed. In rev-vdW-DF2 its top was over 0.1 eV lower (about 14% of a typical barrier) in 24, and that much higher in 11. Only 10 of the lower ones were converged saddles that lead to the products, and those were at most 0.5 eV lower.", "As a test of the program alone, VASP made r²SCAN+rVV10 single points on the same structures for 1099 steps of smaller fragments without spin. Its barriers differed from our DFT code's by a mean 0.004 eV (0.6% of their mean size), and by at most 0.03."], "outcome": "The top is a saddle that was converged on DFT's forces, with a negative curvature along its mode. DFT relaxations from its two sides gave the structures before and after it. Those could stop at 0.05 eV/Å, so either may be a shelf and no true minimum.", "top_above_the_reactants_eV": {"rev-vdW-DF2": 0.24, "r²SCAN+rVV10": 0.21, "optB88-vdW": 0.45, "RPBE": 0.79, "range": "0.58 eV, 137% of their mean size (0.24 eV without RPBE)"}, "top_above_the_free_molecule_eV": {"rev-vdW-DF2": -1.65, "r²SCAN+rVV10": -1.98, "optB88-vdW": -1.41, "RPBE": -0.05, "range": "1.93 eV, 152% of their mean size (0.57 eV without RPBE)", "signs": "agree"}, "reaction_energy_eV": {"rev-vdW-DF2": -0.59, "r²SCAN+rVV10": -0.68, "optB88-vdW": -0.55, "RPBE": -0.52, "range": "0.16 eV, 27% of their mean size (0.13 eV without RPBE)", "signs": "agree"}, "rates": {"about": "By transition-state theory, at kT/h over the highest in free energy of the top and the two sides, with no tunnelling, diffusion or count of equivalent paths. Where two fragments meet, a constant is per site, and is to be multiplied by both coverages. The adsorbate's atoms vibrate harmonically on a rigid slab, with imaginary modes and those under 50 cm⁻¹ raised to that, which understates the entropy of what is loosely bound.", "°C": [200, 300, 400], "forward": {"rev-vdW-DF2_zero_point_change_to_the_top_eV": -0.2, "rev-vdW-DF2_prefactor_over_the_top_at_300_°C_per_s": "9.5e+11", "log10_rate_constant_per_s": {"rev-vdW-DF2": [11.5, 11.6, 11.7], "r²SCAN+rVV10": [11.8, 11.9, 11.9], "optB88-vdW": [9.2, 9.7, 10.1], "RPBE": [5.6, 6.7, 7.5], "range": [6.2, 5.2, 4.4], "range_without_RPBE": [2.6, 2.2, 1.8]}}, "backward": {"rev-vdW-DF2_zero_point_change_to_the_top_eV": -0.06, "rev-vdW-DF2_prefactor_over_the_top_at_300_°C_per_s": "9.7e+11", "log10_rate_constant_per_s": {"rev-vdW-DF2": [3.8, 5.2, 6.2], "r²SCAN+rVV10": [3.2, 4.7, 5.8], "optB88-vdW": [2.0, 3.7, 4.9], "RPBE": [-1.4, 0.9, 2.6], "range": [5.2, 4.3, 3.6], "range_without_RPBE": [1.8, 1.5, 1.3]}}, "from_the_gas": {"about": "Of an ideal gas that is trapped at every collision, and then either leaves or takes this step, on 15 sites a nm².", "collisions_per_site_and_s_at_10_Pa": [9800.0, 8900.0, 8200.0], "log10_chance_per_collision": {"rev-vdW-DF2": [0.0, 0.0, 0.0], "r²SCAN+rVV10": [0.0, 0.0, 0.0], "optB88-vdW": [0.0, 0.0, 0.0], "RPBE": [-3.1, -3.5, -3.7], "range": [3.1, 3.5, 3.7], "range_without_RPBE": [0.0, 0.0, 0.0]}}}, "in_rev-vdW-DF2": {"apart": {"cyclo[CH2CH2CH2CHCH]*": "C to 2 Mo; C to 1 Mo (×2)", "cyclo[CH2CH2CHCHCH]*": "C to 1 Mo; C to 2 Mo (×2)", "H*": "H to 2 Mo"}, "along_the_path": {"before": {"eV_against_the_top_on_the_structures_mesh": -0.2, "parting_C11–H13_Å": 1.16, "bonded": "C to 3 Mo (×2); H to 1 Mo (×4); C to 1 Mo (×2)"}, "top": {"eV_against_the_top_on_the_structures_mesh": 0.0, "parting_C11–H13_Å": 1.51, "bonded": "C to 3 Mo (×2); H to 1 Mo (×4); C to 1 Mo (×2)"}, "after": {"eV_against_the_top_on_the_structures_mesh": -0.59, "parting_C11–H13_Å": 3.0, "bonded": "C to 3 Mo (×2); H to 1 Mo (×3); C to 1 Mo (×2); H to 3 Mo"}}, "at_the_top": {"bonds_to_the_slab_Å": {"C1–Mo(s)": [2.28, 2.43, 2.56], "H2–Mo(s)": [2.08], "C3–Mo(s)": [2.33, 2.47, 2.49], "H4–Mo(s)": [2.08], "C5–Mo(s)": [2.56], "H6–Mo(s)": [2.06], "C11–Mo(s)": [2.3], "H13–Mo(s)": [1.81]}, "own_bonds_Å": {"C1–H2": 1.15, "C1–C3": 1.55, "C3–H4": 1.14, "C3–C5": 1.54, "C5–H6": 1.15, "C5–C8": 1.54, "C1–C11": 1.49, "C8–C11": 1.53}, "bader_charge_e": -1.09, "bader_charges_e": {"C1": -0.35, "C3": -0.39, "C5": -0.03, "C8": 0.05, "C11": -0.13}, "work_function_eV": {"clean": 4.45, "with_it": 3.82}, "d_band_centre_of_the_bonded_atoms_when_clean_eV": -0.19, "largest_move_of_a_slab_atom_Å": 0.08, "wavenumbers_cm-1": "916i 110 147 175 229 260 315 372 500 651 668 706 769 805 880 883 946 997 1008 1039 1057 1092 1146 1162 1196 1232 1258 1263 1287 1416 1469 1716 2349 2433 2459 2914 2951 2984 3007", "structure_Å": "C1 0.00 0.00 1.12; H2 0.56 -0.89 1.58; C3 1.01 1.14 0.81; H4 2.03 0.73 1.11; C5 0.63 2.29 1.78; H6 0.54 3.33 1.31; H7 1.44 2.43 2.52; C8 -0.73 1.96 2.42; H9 -1.50 2.67 2.07; H10 -0.67 2.04 3.51; C11 -1.06 0.52 2.01; H12 -1.34 -0.15 2.83; H13 -2.44 0.80 1.46; Mo(s) 0.04 0.56 -1.38; Mo(s) 0.07 -2.16 0.01; Mo(s) -2.01 -0.28 0.07; Mo(s) 1.01 2.95 -0.66; Mo(s) 2.98 1.06 -0.71"}}, "notes": ["No barrier was sought between the gas and its adsorbed state."], "run_times": ["a search for a fragment's poses with the learned potential PET-MAD (79 atoms): 416 s on 16 vCPUs (AMD EPYC).", "a search for a step's saddles with the learned potential PET-MAD (79 atoms): 363 s on 16 vCPUs (AMD EPYC).", "rev-vdW-DF2 search for a saddle and its ends in our DFT code, with the learned potential PET-MAD choosing the steps (79 atoms): 758 s on 16 vCPUs (Intel Xeon).", "rev-vdW-DF2 relaxation of a slab in our DFT code (66 atoms): 29 s on 16 vCPUs (AMD EPYC).", "rev-vdW-DF2 single point on a slab in our DFT code, with a search for lower electronic states, 3 runs (66 to 79 atoms): 16 to 338 s each on 16 vCPUs (AMD EPYC).", "r²SCAN+rVV10 single point on a slab in our DFT code, with a search for lower electronic states, 2 runs (66 to 79 atoms): 117 to 318 s each on 16 vCPUs (AMD EPYC, Intel Xeon).", "optB88-vdW single point on a slab in our DFT code, with a search for lower electronic states, 2 runs (66 to 79 atoms): 36 to 62 s each on 16 vCPUs (AMD EPYC).", "RPBE single point on a slab in our DFT code, with a search for lower electronic states, 2 runs (66 to 79 atoms): 34 to 90 s each on 16 vCPUs (AMD EPYC, Intel Xeon).", "searches for saddles and their ends with a learned potential, and not DFT (79 atoms): 14 s on one shared H100.", "rev-vdW-DF2 force constants of an adsorbate by finite differences in our DFT code, 3 runs (79 atoms): 410 to 776 s each on 16 vCPUs (AMD EPYC, Intel Xeon)."]}